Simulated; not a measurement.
{"formula": "Sc3PdSi3", "space_group": "C2/m", "property": "optical response and colour of a metal", "method": {"name": "r²SCAN", "program": "dft", "known_error": "In our tests on 21 metals, its reflectance near 633 nm missed the measured one by 4 percentage points in the median, but by 19 to 28 in copper, TiN and AuAl₂, and in an earlier test by 38 in VN."}, "notes": ["The spectrum is that of independent particles, without local fields or spin–orbit coupling. The free electrons' damping isn't calculated, but taken as 0.1 eV. The transitions between bands are smeared by 0.1 eV, and their lifetimes, which would smooth peaks and dips, are left out.", "A reflectance is a flat surface's at normal incidence, and the colour is that of its mirror reflection in daylight. They and ε are means over polarisations. The film is free-standing and has that mean ε, and the sunlight is AM1.5G. The sphere is far smaller than the wavelength, and a value for a range is a mean over photon energy.", "The lowest plasmon is taken as the first energy at which ε₁ rises through zero with an ε₂ under 2, or under 5 if that zero is sharp. The strongest peak of energy loss can lie far higher. Over 8 eV ε₁ often grazes zero, so the plasmon can be many eV wide, and another zero could have counted. Its energy hasn't been tested against measurement."], "caution": "The crystal's structure or ground state is in some doubt; see the notes after the results.", "values": {"unscreened_plasma_energy_of_free_electrons_eV": 2.58, "least_unscreened_plasma_energy_over_polarisations_eV": 2.22, "polarisation_of_plasmon_and_onset": "in the direction in which the crystal conducts best", "lowest_plasmon_eV": 16.0, "interband_onset_eV": null, "reflectance_percent": {"450 nm": 45, "550 nm": 46, "633 nm": 47, "650 nm": 47}, "permittivity_at_633_nm": {"ε1": 5.0, "ε2": 17}, "interband_ε2": {"0.5 eV": 61, "0.75 eV": 42, "1 eV": 30, "1.25 eV": 16, "1.5 eV": 14, "2 eV": 16, "3 eV": 12, "5 eV": 10}, "colour_CIELAB": {"L*": 74, "a*": -1, "b*": 1, "C*": 2}, "sunlight_absorbed_by_an_opaque_piece_percent": 49, "daylight_through_a_10_nm_film_percent": 28, "width_of_hyperbolic_range_eV": 0.0, "absorption_of_a_small_sphere_in_water_um2_per_um3": {"400 to 700 nm": 15, "700 to 1350 nm": 7.0}, "mean_interband_ε2_from_800_to_2500_nm": 31}, "structure": {"cell": {"a": 10.027, "b": 4.035, "c": 12.905, "beta": 109.95}, "sites": [["Sc", "4i", 0.021, 0, 0.375], ["Sc", "4i", 0.1032, 0, 0.9228], ["Sc", "4i", 0.2379, 0, 0.2241], ["Pd", "4i", 0.2601, 0, 0.597], ["Si", "4i", 0.3778, 0, 0.4513], ["Si", "4i", 0.3843, 0, 0.925], ["Si", "4i", 0.4708, 0, 0.7697]], "relaxed_in": "r²SCAN", "starting_structure": "a calculated one from the Alexandria database"}, "ground_state": {"method": "r²SCAN", "program": "dft", "energy_above_hull_meV_per_atom": 14, "magnetic_order": "none"}, "notes_on_the_results": {"notes": ["The free electrons' plasma energy is 2.58 eV (3.1 at 33° from a, 2.3 at 53° from c and 2.2 along b). The plasmon is given for light polarised in the direction in which the crystal conducts best. That polarisation's ε₁ first rises through zero at 1.32 eV, but with an ε₂ of 15 that is too damped to count as a plasmon. The lowest zero that is sharp, or has little loss, is the plasmon at 16.00 eV.", "For light polarised in the direction in which the crystal conducts best, the ε₂ of the transitions between bands is already over 1 at 0.3 eV, the lowest energy that is looked at, so no onset is given. A clear window, in which it stays under 1 just above the plasmon, is looked for only where the plasmon lies under 5 eV.", "The absorption of a small sphere of it in water has no strong, clear peak between 0.5 and 5 eV, but rises to 45 μm² per μm³ by 5 eV. The sphere's plasmon needs ε₁ near −3.5 and a small ε₂.", "From 0.32 eV to 1.41 eV, ε₁ is negative for one polarisation and positive for another, and that is the widest of several such stretches. But to count as hyperbolic it has to be larger in size than ε₂ in both, and no such range is 0.05 eV wide. Within that stretch it comes nearest at 0.72 eV, where ε is −30 + 48i at 29° from c and 19 + 54i at 49° from a.", "The remaining notes are on the crystal's structure and ground state.", "The crystal lies 14 meV per atom above another structure of this formula, one built by analogy with a form of Sc₃PtSi₃, in space group Pnma."]}, "run_times": {"this_property": ["r²SCAN single point with independent-particle optics (14 atoms, 288 k-points, 144-point k-mesh for the optics, 177 bands, k·p interpolation between the k-points): 59 s on 16 vCPUs (AMD EPYC)."]}}